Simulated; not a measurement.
{"formula": "NaBeAs", "space_group": "P6_3/mmc", "property": "quasiparticle band gap", "method": {"name": "G₀W₀ from r²SCAN, without phonons or spin–orbit coupling, but for the values that name the coupling", "program": "our DFT code", "known_error": "In our tests on 44 semiconductors without heavy atoms, none an oxide, G₀W₀ from r²SCAN missed the measured band gap by 0.15 eV on average, and was more often too wide."}, "notes": ["For the gap with spin–orbit coupling, each band edge is moved as the coupling moves it in r²SCAN.", "Our DFT code gives the quasiparticle levels, and our own scripts extrapolate them in plane waves and k-points and interpolate them onto a denser mesh of k-points.", "Coordinates of k are in the reciprocal axes of the conventional cell."], "structure": {"cell": {"a": 3.814, "c": 8.888}, "sites": [["Na", "2a", 0, 0, 0], ["Be", "2c", "1/3", "2/3", 0.25], ["As", "2d", "1/3", "2/3", 0.75]], "relaxed_in": "r²SCAN", "starting_structure": "a measured one from the Crystallography Open Database"}, "values": {"band_gap_eV": 2.45, "gap_type": "indirect", "valence_top_at": "Γ", "conduction_bottom_at": "near k = (0.5, 0, 0.23)", "least_direct_gap_eV": 2.67, "least_direct_gap_at": "Γ", "numerical_error_eV": 0.06, "quasiparticle_weight_at_valence_top": 0.77, "quasiparticle_weight_at_conduction_bottom": 0.78, "gap_between_the_same_states_in_r²SCAN_eV": 1.66, "gap_between_the_same_states_with_bare_exchange_eV": 6.9, "band_gap_with_spin_orbit_eV": 2.36, "least_direct_gap_with_spin_orbit_eV": 2.59}, "ground_state": {"method": "r²SCAN", "program": "our DFT code", "energy_above_hull_meV_per_atom": 0, "band_gap_eV": 1.66, "magnetic_order": "none"}, "notes_on_the_results": {"notes": ["On 72 k-points, with the screening and the empty bands cut off at 100 eV, G₀W₀'s gap is an unconverged 2.17 eV. Extrapolating the mesh, from 32 and 72 points, changes that by +0.01 eV. Extrapolating the basis, by runs with harder PAW files and cutoffs of up to 400 eV on a coarser mesh, and by a remainder that is fitted to higher cutoffs in small cells, changes it by +0.27 eV. An edge lies between the mesh's points, where the correction is interpolated. The numerical error is about ±0.06 eV, mostly from the basis.", "The remaining notes are on the crystal's structure and ground state.", "An estimate puts this formula's other structure higher. It rests on a stored DFT result in VASP's r²SCAN, shifted by a fit to the scale of our DFT code's r²SCAN. Only the shift depends on a structure that a learned potential relaxed."]}, "run_times": {"this_property": ["Our DFT code, G₀W₀@r²SCAN quasiparticle energies with their ground state, 6 runs (6 atoms): from 8 s (4 k-points, 280 bands, 100 eV screening cutoff) to 56 s (4 k-points, 2,062 bands, 400 eV screening cutoff) on 4 vCPUs (Intel Xeon), summing to 2.4 min.", "Our DFT code, r²SCAN single point with band energies, 2 runs (6 atoms, 108 k-points): 5 s (bands at 2 k-points) and 10 s (bands at 14 k-points) on 4 vCPUs (Intel Xeon).", "Our DFT code, r²SCAN+SOC single point with band energies (6 atoms, 108 k-points, with a search for the band edges over many further k-points): 3 s on 16 vCPUs (AMD EPYC).", "Together these used 11 vCPU-minutes."]}}